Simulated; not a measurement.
{"material": "amorphous SiO₂/largely crystalline HfO₂ with an oxide layer of 75% Ga and 25% Al", "family": "dipole layers between amorphous silica and largely crystalline hafnia", "design": {"dopant": "Al", "codopant": "Ga", "share": 75}, "added_cations_1e14_per_cm2": {"Al": 1.81, "Ga": 5.44}, "method": "Learned potentials made this structure. NEP89 quenched the two films, and PET-MAD relaxed them, and then, with every mass set to 25 u, melted the middle of the stack at 5000 K, held it at 3200 K for 4.5 ps, cooled it to 1400 K in 9 ps and then to 100 K, and relaxed it. r²SCAN at 500 eV (PAW, Γ point, dipole correction) then relaxed it for up to 12 steps, towards 0.12 eV/Å. Atoms tagged 0 stayed where the potentials put them, and those tagged 2 moved as one body. The undoped stacks' and crystalline oxides' values were calculated beforehand in the DFT code, with the same PAW files. A threshold shift is the vacuum step of a blank, which is the same stack with a layer of HfO₂, less this stack's.", "check_against_measurements": "This method missed its check: for six elements, differences between mean shifts were 0.32 V off, where 0.25 was allowed and predicting no change gives 0.44. That supports a large change's direction, and not its size. The other quantities are unchecked. Measured with Al alone, in other stacks: +40 mV for each 10¹⁴/cm² (Suarez-Segovia et al., IEEE Electron Device Letters), and +0.12 V for 0.56 nm of its oxide (Zheng et al., IEEE Transactions on Electron Devices, 2022). No measured shift was compared for Ga.", "limits": "There is no silicon channel, gate metal or fixed charge, and the layer was put at the interface by hand. The potentials have no explicit long-range electrostatics. PET-MAD's energies favour large dipoles more than r²SCAN's do, so it probably exaggerates differences between layers. The slab's free faces can set its gap. The melt's height is fixed by an assumed volume for each oxide, which the added thickness mostly repeats.", "note": "This is one small glass. Its step scatters from glass to glass by 0.6 to 1.2 V, depending on the layer, so only the mean of many is a prediction. A state's shares are as the DFT code divides it among the atoms, and another division would give other shares.", "zero_of_the_shifts": "The blank only adds HfO₂ to HfO₂, which should shift nothing, yet its vacuum step lies 0.26 ± 0.05 V from that of the stack with no layer, for an unknown cause. So the zero of these shifts is unsure by about that much, and those from the blank were mostly more negative than the measured ones.", "threshold_shift_of_all_cells_V": {"mean": 0.098, "standard_error": 0.073, "cells": 128, "mean_from_the_stack_with_no_layer": 0.363}, "r2SCAN": {"vacuum_step_hafnia_less_silica_eV": -2.244, "slab_gap_eV": 3.678, "highest_filled_state_shares": {"Si": 0.02, "O": 0.95, "Hf": 0.02, "Al": 0.0, "Ga": 0.01}, "lowest_empty_state_shares": {"Si": 0.01, "O": 0.5, "Hf": 0.33, "Al": 0.01, "Ga": 0.16}, "threshold_shift_V": 0.331, "largest_force_left_eV_per_angstrom": 0.099, "dopants": {"Al": {"effective_coordination_number": 4.39, "oxygen_bond_angstrom": 1.797, "share_of_its_oxygens_on_Si": 0.11, "share_of_its_oxygens_on_Hf": 0.89}, "Ga": {"effective_coordination_number": 4.29, "oxygen_bond_angstrom": 1.889, "share_of_its_oxygens_on_Si": 0.32, "share_of_its_oxygens_on_Hf": 0.68}}, "Si_O_Si_bridges": 42, "oxygens_on_one_Si": 12, "O_O_bonds": 0}, "structure_from_the_learned_potentials": {"cell_angstrom": [10.5, 10.5, 29.0], "elements": "Si Si O O O O Si Si O Si Si Si O O Si O O O O O Si Si Si O Si Si O O Si Si O Si O O O O O Si Si O O O O O O O O O O O Si O Si O O O Si O O O Si O O O O O O O O Si Si O O O O O O O O Hf Hf O Hf Hf O O Hf O O Hf Hf O O O Hf O O O O O O O Hf O O Hf Hf Hf Hf O O Hf Hf O O O Hf Hf O O O O O O Hf O O Hf Hf O O O O Hf O O Hf O O O Hf O Hf O O Al O O Ga O O Ga O Ga O Ga O O O Ga O O Ga Al", "tags": "01010001011101111101010101100000111011110001101110110101101000011001101012222211222222211221121212121111111222211221222111212212121221111122111111111111111111111111", "positions_angstrom": [[0.085, 1.847, 6.537], [1.124, 8.211, 9.562], [5.733, 1.923, 9.2], [3.713, 3.742, 12.554], [9.48, 2.924, 5.906], [9.494, 8.159, 6.477], [8.336, 3.964, 6.533], [1.614, 9.28, 12.325], [6.788, 7.422, 6.247], [5.131, 9.153, 14.87], [6.905, 1.874, 10.334], [5.966, 5.861, 13.755], [6.843, 3.628, 5.958], [5.944, 5.634, 10.517], [4.81, 6.632, 11.07], [0.798, 0.758, 15.266], [5.195, 6.834, 12.685], [0.011, 9.393, 12.59], [8.656, 5.58, 6.428], [10.126, 3.496, 15.277], [0.212, 9.227, 6.828], [0.096, 3.579, 11.753], [4.4, 2.756, 8.805], [5.114, 2.516, 16.642], [8.275, 7.118, 6.909], [8.846, 7.139, 9.995], [1.709, 9.153, 10.722], [4.267, 8.167, 5.466], [3.259, 9.254, 6.216], [3.869, 7.798, 8.584], [1.657, 8.867, 6.105], [5.261, 3.991, 6.219], [6.61, 1.239, 14.369], [8.458, 5.7, 10.6], [4.038, 7.96, 14.991], [4.216, 2.88, 5.594], [2.287, 7.928, 12.938], [6.601, 0.282, 13.072], [2.502, 7.48, 14.485], [3.523, 3.346, 10.006], [1.594, 2.156, 5.988], [10.28, 0.24, 6.341], [2.362, 7.375, 9.012], [4.71, 7.874, 10.013], [2.383, 0.045, 12.949], [8.092, 7.309, 8.529], [8.31, 1.53, 9.586], [8.95, 7.711, 13.731], [7.142, 3.36, 10.908], [3.715, 9.208, 7.786], [7.206, 4.908, 11.198], [8.479, 8.285, 11.099], [5.203, 6.975, 6.145], [7.051, 5.028, 12.838], [8.313, 3.641, 8.113], [8.022, 10.018, 13.011], [9.002, 8.826, 12.56], [0.012, 2.103, 8.139], [10.46, 7.148, 9.909], [4.516, 6.73, 7.585], [3.172, 1.799, 6.265], [5.078, 5.465, 5.519], [3.427, 1.845, 7.876], [3.423, 5.848, 10.976], [9.944, 3.445, 10.276], [3.462, 0.288, 5.709], [4.916, 3.97, 7.832], [4.948, 4.895, 14.655], [6.439, 0.967, 11.6], [9.313, 2.744, 9.007], [3.024, 4.299, 11.216], [0.502, 9.185, 8.447], [4.779, 0.543, 18.672], [4.27, 4.321, 21.721], [1.794, 2.565, 23.479], [4.603, 6.07, 23.533], [9.852, 2.563, 23.534], [1.794, 6.068, 23.48], [9.628, 4.415, 12.723], [8.284, 7.857, 15.607], [3.16, 9.567, 22.006], [7.042, 9.569, 23.478], [5.748, 7.816, 23.108], [0.496, 4.312, 23.109], [4.27, 0.818, 21.722], [1.742, 7.818, 21.521], [0.495, 7.814, 23.108], [2.853, 7.625, 17.938], [7.366, 0.705, 17.554], [0.498, 0.813, 23.109], [8.411, 9.566, 22.006], [1.776, 9.891, 17.572], [2.937, 2.559, 19.933], [9.522, 0.815, 21.721], [3.804, 9.513, 17.819], [6.993, 7.814, 21.521], [3.28, 4.382, 18.037], [1.794, 9.566, 23.479], [7.82, 9.642, 19.621], [7.044, 6.069, 23.481], [8.111, 7.433, 17.736], [2.856, 6.034, 19.947], [6.802, 4.41, 19.403], [7.465, 3.625, 15.357], [8.366, 4.084, 18.12], [1.458, 8.063, 19.391], [9.411, 5.787, 17.924], [3.159, 6.07, 22.006], [5.745, 0.816, 23.109], [4.602, 9.566, 23.533], [7.04, 2.566, 23.478], [4.213, 6.181, 18.425], [8.81, 4.721, 14.502], [9.853, 6.064, 23.531], [1.742, 4.317, 21.523], [6.986, 6.342, 14.908], [8.409, 2.564, 22.007], [8.41, 6.064, 22.006], [4.6, 2.57, 23.534], [5.85, 5.117, 17.612], [0.39, 2.611, 19.92], [1.446, 4.408, 11.433], [9.52, 4.312, 21.722], [10.114, 1.314, 17.906], [3.16, 2.569, 22.006], [6.992, 0.816, 21.522], [9.436, 6.107, 15.953], [5.745, 4.318, 23.11], [0.908, 2.52, 16.286], [6.99, 4.318, 21.523], [5.602, 2.818, 19.355], [1.743, 0.819, 21.521], [9.521, 7.815, 21.719], [6.96, 7.692, 19.369], [9.592, 9.298, 16.551], [8.226, 6.04, 19.841], [6.591, 1.004, 19.415], [0.446, 6.348, 19.045], [4.271, 7.818, 21.72], [9.852, 9.564, 23.533], [1.399, 0.881, 19.318], [0.328, 3.998, 17.864], [1.734, 4.228, 19.404], [2.836, 9.631, 19.839], [0.078, 9.605, 19.417], [9.539, 2.818, 18.753], [5.643, 6.092, 19.862], [8.132, 2.418, 19.869], [3.159, 4.358, 14.153], [1.428, 8.284, 15.357], [2.361, 5.889, 14.663], [5.93, 4.098, 16.087], [5.355, 9.731, 13.371], [1.558, 1.478, 13.63], [0.459, 2.154, 12.4], [4.032, 2.537, 18.242], [5.305, 8.152, 18.311], [4.633, 10.266, 16.027], [2.31, 1.872, 17.716], [9.115, 10.158, 18.144], [6.605, 8.879, 15.489], [2.328, 2.833, 14.814], [6.166, 1.059, 16.106], [0.794, 9.689, 16.089]]}, "structure_after_r2SCAN": {"cell_angstrom": [10.5, 10.5, 29.0], "elements": "Si Si O O O O Si Si O Si Si Si O O Si O O O O O Si Si Si O Si Si O O Si Si O Si O O O O O Si Si O O O O O O O O O O O Si O Si O O O Si O O O Si O O O O O O O O Si Si O O O O O O O O Hf Hf O Hf Hf O O Hf O O Hf Hf O O O Hf O O O O O O O Hf O O Hf Hf Hf Hf O O Hf Hf O O O Hf Hf O O O O O O Hf O O Hf Hf O O O O Hf O O Hf O O O Hf O Hf O O Al O O Ga O O Ga O Ga O Ga O O O Ga O O Ga Al", "tags": "01010001011101111101010101100000111011110001101110110101101000011001101012222211222222211221121212121111111222211221222111212212121221111122111111111111111111111111", "positions_angstrom": [[0.085, 1.847, 6.537], [1.131, 8.227, 9.56], [5.733, 1.923, 9.2], [3.7, 3.806, 12.552], [9.48, 2.924, 5.906], [9.494, 8.159, 6.477], [8.336, 3.964, 6.533], [1.552, 9.349, 12.287], [6.788, 7.422, 6.247], [5.008, 9.298, 14.826], [6.912, 1.9, 10.316], [5.897, 5.97, 13.689], [6.843, 3.628, 5.958], [5.901, 5.644, 10.479], [4.779, 6.662, 11.022], [0.66, 0.909, 15.193], [5.152, 6.94, 12.616], [-0.057, 9.454, 12.532], [8.656, 5.58, 6.428], [10.014, 3.68, 15.206], [0.212, 9.227, 6.828], [0.055, 3.643, 11.72], [4.4, 2.756, 8.805], [5.009, 2.703, 16.545], [8.275, 7.118, 6.909], [8.84, 7.168, 9.983], [1.705, 9.211, 10.694], [4.267, 8.167, 5.466], [3.259, 9.254, 6.216], [3.869, 7.798, 8.584], [1.657, 8.867, 6.105], [5.261, 3.991, 6.219], [6.586, 1.343, 14.29], [8.428, 5.741, 10.594], [3.907, 8.117, 14.97], [4.216, 2.88, 5.594], [2.209, 7.985, 12.894], [6.568, 0.321, 13.044], [2.39, 7.594, 14.454], [3.532, 3.352, 10.013], [1.594, 2.156, 5.988], [10.28, 0.24, 6.341], [2.362, 7.375, 9.012], [4.708, 7.917, 9.997], [2.306, 0.103, 12.951], [8.092, 7.309, 8.529], [8.325, 1.544, 9.603], [8.935, 7.669, 13.646], [7.125, 3.382, 10.921], [3.715, 9.208, 7.786], [7.171, 4.94, 11.16], [8.426, 8.335, 11.052], [5.203, 6.975, 6.145], [6.993, 5.12, 12.799], [8.313, 3.641, 8.113], [7.942, 9.954, 13.088], [8.958, 8.832, 12.514], [0.012, 2.103, 8.139], [10.457, 7.183, 9.951], [4.516, 6.73, 7.585], [3.172, 1.799, 6.265], [5.078, 5.465, 5.519], [3.427, 1.845, 7.876], [3.398, 5.872, 10.945], [9.93, 3.518, 10.237], [3.462, 0.288, 5.709], [4.916, 3.97, 7.832], [4.86, 5.048, 14.594], [6.482, 0.957, 11.561], [9.313, 2.744, 9.007], [3.014, 4.322, 11.194], [0.502, 9.185, 8.447], [4.654, 0.764, 18.586], [4.104, 4.57, 21.596], [1.628, 2.815, 23.353], [4.437, 6.32, 23.407], [9.687, 2.813, 23.408], [1.628, 6.318, 23.354], [9.596, 4.515, 12.665], [8.176, 8.028, 15.484], [2.994, 9.817, 21.88], [6.877, 9.819, 23.352], [5.582, 8.066, 22.982], [0.33, 4.562, 22.983], [4.104, 1.068, 21.596], [1.576, 8.068, 21.395], [0.329, 8.064, 22.982], [2.726, 7.848, 17.836], [7.248, 0.901, 17.451], [0.333, 1.063, 22.983], [8.245, 9.816, 21.88], [1.609, 10.04, 17.482], [2.794, 2.807, 19.812], [9.357, 1.065, 21.595], [3.666, 9.743, 17.721], [6.827, 8.064, 21.395], [3.157, 4.594, 17.916], [1.628, 9.815, 23.353], [7.674, 9.87, 19.52], [6.878, 6.319, 23.355], [7.968, 7.631, 17.609], [2.737, 6.257, 19.824], [6.664, 4.649, 19.281], [7.392, 3.811, 15.286], [8.242, 4.313, 18.015], [1.305, 8.323, 19.246], [9.291, 6.006, 17.835], [2.993, 6.32, 21.881], [5.579, 1.066, 22.983], [4.436, 9.816, 23.407], [6.874, 2.815, 23.352], [4.085, 6.407, 18.305], [8.732, 4.913, 14.402], [9.687, 6.314, 23.405], [1.577, 4.567, 21.397], [6.889, 6.503, 14.835], [8.244, 2.813, 21.881], [8.244, 6.314, 21.88], [4.434, 2.82, 23.408], [5.733, 5.336, 17.503], [0.246, 2.853, 19.804], [1.439, 4.425, 11.436], [9.354, 4.562, 21.596], [9.974, 1.543, 17.788], [2.994, 2.819, 21.88], [6.826, 1.066, 21.396], [9.328, 6.292, 15.882], [5.579, 4.568, 22.984], [0.774, 2.685, 16.189], [6.824, 4.568, 21.397], [5.472, 3.054, 19.236], [1.577, 1.069, 21.396], [9.355, 8.065, 21.593], [6.823, 7.932, 19.232], [9.45, 9.49, 16.437], [8.088, 6.28, 19.728], [6.458, 1.242, 19.3], [0.331, 6.579, 18.947], [4.105, 8.068, 21.594], [9.687, 9.814, 23.407], [1.242, 1.118, 19.217], [0.208, 4.223, 17.753], [1.598, 4.482, 19.276], [2.68, 9.882, 19.727], [-0.095, 9.846, 19.308], [9.406, 3.049, 18.63], [5.51, 6.332, 19.738], [7.997, 2.651, 19.748], [3.078, 4.48, 14.1], [1.292, 8.424, 15.272], [2.283, 6.003, 14.668], [5.855, 4.278, 16.011], [5.263, 9.845, 13.326], [1.478, 1.561, 13.58], [0.358, 2.201, 12.36], [3.901, 2.746, 18.138], [5.158, 8.398, 18.214], [4.513, 10.463, 15.933], [2.207, 2.026, 17.611], [8.964, 10.395, 18.0], [6.462, 9.002, 15.466], [2.218, 2.963, 14.738], [6.055, 1.256, 15.997], [0.656, 9.836, 15.985]]}, "run_times": ["melt and quench of 2 cells with the learned potential PET-MAD, 64 runs (164 atoms): 2,758 to 4,999 s each on 4 vCPUs (AMD EPYC, Intel Xeon).", "r²SCAN relaxation, 128 runs (164 atoms): 114 to 558 s each on 16 vCPUs (AMD EPYC, Intel Xeon).", "HSE06 single point, 4 runs (164 atoms): 427 to 525 s each on 16 vCPUs (AMD EPYC)."]}